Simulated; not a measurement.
{"formula": "BPO4", "space_group": "I-4", "property": "the gap in a hybrid made for molecules, with unscreened exchange at long range", "method": {"name": "a long-range corrected hybrid, starting from the crystal as relaxed in r²SCAN", "program": "dft", "settings": {"hybrid": "LC-wPBE"}, "run_in": "LC-ωPBE", "as_run": ["The DFT code calculated the crystal as relaxed in r²SCAN, with no atom moved, in LC-ωPBE, which has no exact exchange at short range and 100% at long range, on PBE."], "in_general": "CAM-B3LYP (Yanai et al., 2004) and LC-ωPBE (Vydrov and Scuseria, 2006) lack a crystal's screening. Spin–orbit coupling and zero-point motion are left out. Allowing for those, in our tests CAM-B3LYP's gaps were 1 to 3 eV too wide in semiconductors and main-group oxides, and LC-ωPBE's 4 to 5, reaching 5 and 7 with partly filled d shells. CAM-B3LYP was within about 1 eV in alkali halides and alkaline-earth fluorides. The DFT code gives the levels and the moments. Our own scripts find the band edges, taking levels between the k-mesh's points from a like hybrid of shorter range."}, "notes": ["The DFT code calculated the crystal as relaxed in r²SCAN, with no atom moved, in LC-ωPBE, which has no exact exchange at short range and 100% at long range, on PBE."], "structure": {"cell": {"a": 4.352, "c": 6.659}, "sites": [["B", "2a", 0, 0, 0], ["P", "2c", 0, 0.5, 0.25], ["O", "8g", 0.1387, 0.2414, 0.1231]], "relaxed_in": "r²SCAN", "starting_structure": "a measured one from the Crystallography Open Database"}, "values": {"band_gap_by_LC-ωPBE_in_eV": 15.38}, "notes_on_the_results": {"notes": ["Band gap (LC-ωPBE): 15.38 eV, indirect, from the zone-boundary point k = (0.5, 0, 0.5) to Γ. The least direct gap is 15.67 eV, at Γ. r²SCAN's own gap is 8.26 eV, from the zone-boundary point k = (0, 0, 1) to Γ, and its least direct gap is 8.47 eV. Here k is in the reciprocal axes of the conventional cell."]}, "run_times": {"this_calculation": ["LC-ωPBE single point (6 atoms, 75 k-points): 10 s on 16 vCPUs (AMD EPYC).", "The DFT code, double-range-separated hybrid single point with band energies (6 atoms, 75 k-points, bands at 6 k-points): 9 s on 16 vCPUs (AMD EPYC).", "Together these used 5.1 vCPU-minutes."]}}